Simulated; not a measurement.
{"formula": "AgSn2GeTe4", "space_group": "P2/m", "property": "orbital make-up of the electronic states", "method": {"name": "r²SCAN+rVV10, with Löwdin's projections of the states", "program": "our DFT code", "known_error": "In our tests on 61 crystals, our DFT code and VASP agreed within 0.05 eV on a centre and 1 point on a share nine times in ten, but another choice of orbitals often changes a share by 10 to 60% of itself, and typically moves a centre by 0.1 eV, or by 0.3 for an early metal's d and 0.7 for a metal's p."}, "notes": ["Our DFT code projects the states on free atoms' orbitals, made orthogonal by Löwdin's method, and our own script averages over energy, so counts and shares are approximate.", "A shell's centre is the mean energy of the middle 80% of its filled states, over all its element's atoms, and its marks are the means around their 10% and 90% points. Its count includes its share of the bonds, so a formally empty shell has one too.", "Energies are from the Fermi level, and states are counted down to −12 eV, or −17 for Sn 5s, Sn 5p, Ge 4s, Ge 4p, Te 5s and Te 5p. A shell may have gaps between its marks, so its centre is a mean and needn't be a level. Weight in a distant band can pull a mark far out, and the centre too.", "Densities of states are of both spins, and are converged to about 5%, except beside narrow peaks and in dips. Those at the Fermi level are averaged over about 0.1 eV, so beside a steep edge they take in its tail.", "The rest of the states lies in shells that aren't named, such as most elements' outer s, or in no orbital, as between the atoms. Most metals' empty p shells aren't projected on, so their neighbours' counts and shares take in part of that weight.", "These states are calculated without spin–orbit coupling, which would split Sn 5p and Te 5p."], "structure": {"cell": {"a": 7.43, "b": 4.283, "c": 7.46, "beta": 109.65}, "sites": [["Ag", "1a", 0, 0, 0], ["Sn", "1e", 0.5, 0.5, 0], ["Sn", "1g", 0.5, 0, 0.5], ["Ge", "1f", 0, 0.5, 0.5], ["Te", "2m", 0.2355, 0, 0.743], ["Te", "2n", 0.2355, 0.5, 0.2462]], "relaxed_in": "r²SCAN+rVV10", "starting_structure": "a calculated one from the Alexandria database"}, "values": {"filled_shells": {"Ag 4d": {"electrons_per_atom": 9.9, "centre_eV": -4.37, "lower_mark_eV": -5.0, "upper_mark_eV": -3.1}, "Sn 5s": {"electrons_per_atom": 1.8, "centre_eV": -6.49, "lower_mark_eV": -10.0, "upper_mark_eV": -1.2}, "Sn 5p": {"electrons_per_atom": 2.1, "centre_eV": null, "lower_mark_eV": null, "upper_mark_eV": -1.2}, "Ge 4s": {"electrons_per_atom": 1.9, "centre_eV": -7.53, "lower_mark_eV": -11.2, "upper_mark_eV": -1.4}, "Ge 4p": {"electrons_per_atom": 2.2, "centre_eV": null, "lower_mark_eV": null, "upper_mark_eV": -1.2}, "Te 5s": {"electrons_per_atom": 1.8, "centre_eV": -11.44, "lower_mark_eV": -12.5, "upper_mark_eV": -6.8}, "Te 5p": {"electrons_per_atom": 4.3, "centre_eV": -3.0, "lower_mark_eV": -6.4, "upper_mark_eV": -0.9}}, "states_at_the_fermi_level_per_eV_per_atom": 0.25, "mean_states_per_eV_per_atom_in_ranges_from_the_fermi_level": {"−1.5 to 0 eV": 0.47, "−0.3 to 0 eV": 0.3, "0 to 0.3 eV": 0.32, "0 to 1.5 eV": 0.28}, "shares_at_the_fermi_level_percent": {"Te 5p": 56, "Sn 5s": 17, "Sn 5p": 8, "Ge 4p": 6, "Ag 4d": 4, "Ge 4s": 3, "Te 5s": 2, "the rest": 4}, "states_at_the_fermi_level_per_eV_per_atom_of_its_element": {"Ag 4d": 0.077, "Sn 5s": 0.17, "Sn 5p": 0.083, "Ge 4s": 0.057, "Ge 4p": 0.11, "Te 5s": 0.011, "Te 5p": 0.28}}, "ground_state": {"method": "r²SCAN+rVV10", "program": "our DFT code", "energy_above_hull_meV_per_atom": 20, "magnetic_order": "none"}, "notes_on_the_results": {"notes": ["Part of Sn 5p lies far down, among the s bands, which pull its lower mark down to −11.4 eV, and can pull its centre too, which comes out at −4.09 eV, so neither is given as a value.", "Part of Ge 4p lies far down, among the s bands, which pull its lower mark down to −10.9 eV, and can pull its centre too, which comes out at −4.05 eV, so neither is given as a value.", "Within 1.5 eV of the Fermi level the density of states, per eV and atom and averaged over about 0.1 eV, is highest (0.61) at −1.05 eV. Within 1.5 eV of the Fermi level it is lowest (0.028) at +0.60 eV."]}, "run_times": {"this_property": ["Our DFT code, r²SCAN+rVV10 single point with density of states (8 atoms, 200 k-points, 1,500-point k-mesh for the density of states): 34 s on 16 vCPUs (AMD EPYC)."]}}